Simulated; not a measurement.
{"what": "The passage of one V atom through monolayer 1H-MoS₂ with a 21.8° tilt boundary of pentagons and heptagons, with S–S bonds.", "series": ["Metals through monolayer 1H-MoS₂ with a 21.8° tilt boundary of pentagons and heptagons, with S–S bonds (the metal changes)", "V through openings in monolayer 1H-MoS₂ (the opening changes)"], "method": "Plane-wave PAW DFT in our DFT code, with a smooth cutoff about 450 eV, Gaussian smearing of 0.01 eV, a dipole correction and a search for lower electronic states at each minimum and top. Structures, and every value that names no other method, are from r²SCAN+rVV10 on Γ alone, at its own lattice constant. The values of HSE06+rVV10, rev-vdW-DF2, RPBE are single points at those structures, and not their own minima or saddles. HSE06's rVV10 has our DFT code's own fitted damping. RPBE has no dispersion. Each value under energies includes the change that r²SCAN+rVV10 gave on a Γ-centred 3×3 k-mesh. The periodic cell is neutral, with one guest, and the sheet free-standing, with no substrate, metal film or field. Energies are static, with no zero-point or thermal terms, and with collinear spin and no spin–orbit coupling.", "search": "The learned potential PET-MAD-S 1.6 proposed the structures: it dropped the atom on up to ten spots of each face (or of one, where they're alike) and put it at 16 random places in the sheet, all within 2.6 Å of the defect's middle. The minima and tops given here were then relaxed in r²SCAN+rVV10, with every atom free and the cell fixed, the tops by a climbing elastic band. The atom was also dropped into the widest channel, and straight over the potential's best landing, in r²SCAN+rVV10 itself. The path is the lowest over all those hops, which may be joined through copies by symmetry. Hops that looked far lower than the highest weren't climbed. No path was tried on which the atom stays behind in place of one of the sheet's, so a lower route may exist.", "lab_check": "The barriers are unchecked, as we found no measured one for a metal's passage through a known opening. Against related measurements, mostly on supported sheets or bulk crystals, r²SCAN+rVV10 missed two of our marks. Taking a top under the free atom's energy plus 0.3 eV as passable, it gave 4 of 5 reported outcomes (3 of them inferred with DFT's help), but not the only one that was blocked, Au at bilayer silica. For K on graphene it gave a binding 46% (0.46 eV) stronger, and a height just over 7% lower, than those on graphite, against marks of 25% and 7%. It met our marks on 6 bond lengths in graphene's holes (1.2% off on average; 4 are EXAFS fits of N-doped carbon powders) and on adatoms' sites and magnetism (5 of 6 right, but not Co's site).", "known_errors": "The search can miss a lower path or minimum. A second one, with other random starts and twice the effort, moved 5 of 58 random cases' barriers by over 0.1 eV: one down by 0.4 eV (53%), and four up by 8 to 14%. Another learned potential led DFT to a barrier over 0.1 eV lower in 2 of 27 (by 4 to 5%), and to such a deeper minimum in 1 of 28 (by 7% of its binding). Cells about twice as large moved 10 barriers by 0.05 eV on average (1.5% of their mean, but 45% of the smallest), and their binding energies by up to 7%, though the cases that depend most on the k-mesh weren't among them. In 4 cases VASP, on the same structures, differed by up to 0.02 eV in the barrier (at most 8%) and up to 0.13 eV in the binding energy (29% of that one).", "definitions": "A minimum counts if the guest has pulled none of the sheet's atoms from its place and lies within 3.4 Å of the defect's axis, or else only where no other was found. A landing is the lowest such one that an atom dropped from that side relaxed into, which can lie within the sheet, or at which the proposed paths stopped at over 2.1 Å from the middle on that side, if the way from there has the same top. A barrier is the path's top over that landing, so it leaves out the energy to get away again afterwards. The binding energy is the free atom's and the empty sheet's, less that of the deepest minimum that counts, which needn't lie on the path. A height is over the sheet's middle plane, as that lies about the atom. The solid metal is bcc V.", "empty_sheet": {"cell": "Mo40S80", "unstrained_lattice_constant_A": 3.172, "faces_are_alike": true, "widest_straight_channel_radius_to_the_nuclei_A": 2.02, "cell_moment_muB": {"r²SCAN+rVV10": 0.0, "HSE06+rVV10": 0.0, "rev-vdW-DF2": 0.0, "RPBE": 0.0}, "highest_filled_and_lowest_empty_level_from_the_upper_vacuum_eV": {"r²SCAN+rVV10": [-5.43, -5.31], "HSE06+rVV10": [-5.77, -5.17]}, "about": "The cell holds two opposed boundaries, 10.5 Å apart, and its sides were relaxed before the guest came. The second has the other element's like bonds, and the levels can be its."}, "free_atom_moment_muB": {"r²SCAN+rVV10": 5.0, "HSE06+rVV10": 5.0, "rev-vdW-DF2": 5.0, "RPBE": 5.0}, "outcome": "A trap lies on the path, out of which the atom has to climb about 2.1 eV in r²SCAN+rVV10, more than the barrier from above. A negative barrier means that those single points put the top's structure under the landing's, so that they show no barrier at that structure. In r²SCAN+rVV10 the opening holds the atom 4.4 eV more tightly than the perfect sheet does, so getting away costs more than passing.", "energies": {"barrier_from_above_eV": {"r²SCAN+rVV10": 0.08, "HSE06+rVV10": 0.07, "rev-vdW-DF2": -0.05, "RPBE": 0.01}, "binding_energy_eV": {"r²SCAN+rVV10": 6.82, "HSE06+rVV10": 6.56, "rev-vdW-DF2": 7.31, "RPBE": 6.21}, "top_over_the_free_atom_eV": {"r²SCAN+rVV10": -4.76, "HSE06+rVV10": -4.55, "rev-vdW-DF2": -5.05, "RPBE": -4.16}, "top_over_the_deepest_minimum_eV": {"r²SCAN+rVV10": 2.06, "HSE06+rVV10": 2.02, "rev-vdW-DF2": 2.26, "RPBE": 2.05}, "deepest_minimum_over_the_solid_metal_eV": {"r²SCAN+rVV10": -1.91}, "top_over_the_solid_metal_eV": {"r²SCAN+rVV10": 0.15}, "deepest_minimum_over_an_adatom_on_the_perfect_sheet_eV": {"r²SCAN+rVV10": -4.38, "HSE06+rVV10": -4.56, "rev-vdW-DF2": -4.66, "RPBE": -4.19}, "top_over_an_adatom_on_the_perfect_sheet_eV": {"r²SCAN+rVV10": -2.32, "HSE06+rVV10": -2.54, "rev-vdW-DF2": -2.4, "RPBE": -2.14}}, "agreement": {"barrier_from_above": "The 4 functionals span 0.13 eV, and differ in sign.", "binding_energy": "The 4 functionals span 1.10 eV (16% of r²SCAN+rVV10's value), and agree on the sign.", "top_over_the_free_atom": "The 4 functionals span 0.89 eV (19% of r²SCAN+rVV10's value), and agree on the sign."}, "landing_from_above": {"height_A": 1.61, "nearest_neighbours_A": {"S": [2.25, 2.25, 2.38, 2.38], "Mo": [2.74, 2.94, 2.94]}, "guest_hirshfeld_moment_muB": 2.04, "guest_bader_charge_e": 1.22, "sheet_bonds_opened": ["S–S from 2.07 to 2.86 Å"], "largest_move_of_a_sheet_atom_A": 0.46, "cell_moment_muB": {"r²SCAN+rVV10": 5.0, "HSE06+rVV10": 5.0, "rev-vdW-DF2": 4.93, "RPBE": 5.0}, "highest_filled_and_lowest_empty_level_from_the_upper_vacuum_eV": {"r²SCAN+rVV10": [-5.42, -5.36], "HSE06+rVV10": [-5.72, -5.34]}}, "deepest_minimum": {"height_A": -0.0, "nearest_neighbours_A": {"S": [2.28, 2.28, 2.31, 2.31, 2.7, 2.7], "Mo": [2.49, 2.86, 2.88, 3.09, 3.12]}, "guest_hirshfeld_moment_muB": 0.0, "guest_bader_charge_e": 1.3, "sheet_bonds_opened": ["S–S from 2.07 to 2.79 Å", "S–S from 2.07 to 2.79 Å"], "largest_move_of_a_sheet_atom_A": 0.55, "cell_moment_muB": {"r²SCAN+rVV10": 1.0, "HSE06+rVV10": 1.0, "rev-vdW-DF2": 0.88, "RPBE": 0.62}, "highest_filled_and_lowest_empty_level_from_the_upper_vacuum_eV": {"r²SCAN+rVV10": [-5.64, -5.51], "HSE06+rVV10": [-6.02, -5.45]}}, "top_of_the_path": {"height_A": 1.39, "nearest_neighbours_A": {"S": [2.24, 2.25, 2.41, 2.41], "Mo": [2.74, 2.83, 2.85]}, "guest_hirshfeld_moment_muB": 1.95, "guest_bader_charge_e": 1.23, "sheet_bonds_opened": ["S–S from 2.07 to 2.94 Å"], "largest_move_of_a_sheet_atom_A": 0.52, "cell_moment_muB": {"r²SCAN+rVV10": 5.0, "HSE06+rVV10": 5.0, "rev-vdW-DF2": 3.01, "RPBE": 3.46}, "highest_filled_and_lowest_empty_level_from_the_upper_vacuum_eV": {"r²SCAN+rVV10": [-5.47, -5.46], "HSE06+rVV10": [-5.73, -5.35]}, "energy_of_bending_the_sheet_alone_eV": 1.5}, "path": {"about": "From above to below, in r²SCAN+rVV10, without the finer mesh. Energies count from the landing from above, and the images' include the smearing's entropy.", "steps": [{"minimum_eV": 0.0, "height_A": 1.61, "nearest_neighbours_A": {"S": [2.25, 2.25, 2.38, 2.38], "Mo": [2.74, 2.94, 2.94]}}, {"hop": "climbed", "top_eV": 0.09, "images_height_A": [1.61, 1.39, 0.52, 0.01, 0.0], "images_eV": [0.0, 0.09, -0.97, -1.96, -1.43], "images_cell_moment_muB": [5.0, 5.0, 3.0, 3.0, 5.0], "its_dips_relaxed": [{"minimum_eV": -1.97, "height_A": -0.0, "nearest_neighbours_A": {"S": [2.28, 2.28, 2.31, 2.31, 2.7, 2.7], "Mo": [2.49, 2.86, 2.88, 3.09, 3.12]}}]}, {"minimum_eV": -1.43, "height_A": 0.0, "nearest_neighbours_A": {"S": [2.29, 2.29, 2.29, 2.29], "Mo": [2.67, 2.67, 2.96, 3.03, 3.04]}}, {"hop": "a copy of another by symmetry", "top_eV": 0.09, "images_height_A": [-0.0, -0.01, -0.52, -1.39, -1.61], "images_eV": [-1.43, -1.96, -0.97, 0.09, 0.0], "images_cell_moment_muB": [5.0, 3.0, 3.0, 5.0, 5.0], "its_dips_relaxed": [{"minimum_eV": -1.97, "height_A": 0.0, "nearest_neighbours_A": {"S": [2.28, 2.28, 2.31, 2.31, 2.7, 2.7], "Mo": [2.49, 2.86, 2.88, 3.09, 3.12]}}]}, {"minimum_eV": 0.0, "height_A": -1.61, "nearest_neighbours_A": {"S": [2.25, 2.25, 2.38, 2.38], "Mo": [2.74, 2.94, 2.94]}}], "crosses_this_far_from_the_axis_A": 0.9}, "structures": {"about": "Cartesian positions in Å, from r²SCAN+rVV10, of the guest and of 24 of the sheet's atoms about its way.", "cell": [[16.932, 0.0, 0.0], [0.0, 20.971, 0.0], [0.0, 0.0, 17.0]], "empty": ["Mo -0.55 2.23 0.00", "S -1.19 3.98 1.54", "S -1.19 3.98 -1.54", "S -1.87 1.04 1.67", "S -1.87 1.04 -1.67", "S 1.22 1.80 1.53", "S 1.22 1.80 -1.53", "Mo 2.41 3.28 0.00", "Mo -0.55 -2.23 0.00", "S 1.22 -1.80 1.53", "S 1.22 -1.80 -1.53", "S -1.87 -1.04 1.67", "S -1.87 -1.04 -1.67", "S -1.19 -3.98 1.54", "S -1.19 -3.98 -1.54", "S -4.79 0.00 1.56", "S -4.79 0.00 -1.56", "Mo 2.41 -3.28 0.00", "Mo -3.67 1.41 0.00", "Mo 4.80 1.41 0.00", "Mo 1.90 0.00 0.00", "S 3.68 0.00 1.56", "S 3.68 0.00 -1.56", "Mo -3.67 -1.41 0.00"], "landing_from_above": ["V -0.19 0.00 1.80", "Mo -0.59 2.43 0.19", "S -1.20 4.24 1.61", "S -1.20 4.02 -1.50", "S -1.93 1.43 1.89", "S -1.81 1.05 -1.42", "S 1.26 1.89 1.71", "S 1.20 1.77 -1.33", "Mo 2.42 3.32 0.08", "Mo -0.59 -2.43 0.19", "S 1.26 -1.89 1.71", "S 1.20 -1.77 -1.33", "S -1.93 -1.43 1.88", "S -1.81 -1.05 -1.42", "S -1.20 -4.24 1.61", "S -1.20 -4.02 -1.51", "S -4.75 0.00 1.71", "S -4.71 0.00 -1.44", "Mo 2.42 -3.32 0.08", "Mo -3.67 1.44 0.15", "Mo 4.81 1.42 0.08", "Mo 2.02 0.00 0.17", "S 3.78 0.00 1.70", "S 3.70 0.00 -1.49", "Mo -3.67 -1.44 0.15"], "deepest_minimum": ["V -0.84 -0.28 0.00", "Mo -0.44 2.57 0.00", "S -1.12 4.23 1.56", "S -1.12 4.24 -1.56", "S -1.60 1.26 1.56", "S -1.60 1.26 -1.56", "S 1.35 2.00 1.53", "S 1.35 2.01 -1.53", "Mo 2.53 3.43 0.00", "Mo -0.71 -2.76 0.00", "S 1.01 -1.60 1.45", "S 1.01 -1.60 -1.45", "S -1.89 -1.52 1.59", "S -1.89 -1.52 -1.60", "S -1.31 -4.40 1.59", "S -1.31 -4.40 -1.60", "S -4.57 -0.01 1.56", "S -4.57 -0.01 -1.57", "Mo 2.28 -3.22 0.00", "Mo -3.45 1.44 0.00", "Mo 4.87 1.46 0.00", "Mo 1.97 0.22 0.00", "S 3.71 0.09 1.58", "S 3.71 0.09 -1.59", "Mo -3.65 -1.57 0.00"], "top_of_the_path": ["V -0.27 0.00 1.59", "Mo -0.59 2.45 0.20", "S -1.19 4.25 1.62", "S -1.20 4.03 -1.50", "S -1.94 1.47 1.94", "S -1.79 1.04 -1.36", "S 1.28 1.85 1.70", "S 1.20 1.78 -1.34", "Mo 2.43 3.32 0.07", "Mo -0.60 -2.46 0.19", "S 1.27 -1.84 1.69", "S 1.20 -1.77 -1.33", "S -1.94 -1.46 1.91", "S -1.79 -1.07 -1.38", "S -1.20 -4.26 1.62", "S -1.20 -4.04 -1.51", "S -4.74 0.00 1.73", "S -4.69 0.00 -1.42", "Mo 2.42 -3.32 0.07", "Mo -3.66 1.45 0.18", "Mo 4.82 1.42 0.06", "Mo 2.05 0.01 0.14", "S 3.80 0.00 1.68", "S 3.72 0.00 -1.52", "Mo -3.67 -1.45 0.17"]}, "run_times": ["relaxation with r²SCAN+rVV10 in our DFT code (3 atoms): 6 s on 8 vCPUs (AMD EPYC).", "starting structures, relaxed by the learned potential PET-MAD-S 1.6 (120 atoms): 83 s on 4 vCPUs (AMD EPYC).", "relaxation with r²SCAN+rVV10 in our DFT code (120 atoms): 51 s on 16 vCPUs (AMD EPYC).", "r²SCAN+rVV10 relaxations in our DFT code, with searches for lower electronic states, 8 runs (120 to 121 atoms): 254 to 2,807 s each on 16 vCPUs (AMD EPYC, Intel Xeon).", "a search for resting places and paths, by the learned potential PET-MAD-S 1.6 (121 atoms): 231 s on 8 vCPUs (Intel Xeon).", "r²SCAN+rVV10 climbing elastic band in our DFT code, with a search for lower electronic states at its top (121 atoms): 4,310 s on 16 vCPUs (Intel Xeon).", "single points in our DFT code, with searches for lower electronic states, by r²SCAN+rVV10, rev-vdW-DF2, RPBE, 5 runs (1 to 121 atoms): 73 to 3,814 s each on 16 vCPUs (AMD EPYC, Intel Xeon).", "HSE06+rVV10 single point in our DFT code, started from r²SCAN+rVV10's, with searches for lower electronic states, 3 runs (121 atoms): 83 to 207 s each on one H100.", "single points in our DFT code, with searches for lower electronic states, by r²SCAN+rVV10 (120 atoms): 557 s on 16 vCPUs (Intel Xeon).", "HSE06+rVV10 single point in our DFT code, started from r²SCAN+rVV10's, with searches for lower electronic states, 2 runs (1 to 120 atoms): 24 to 134 s each on one H200.", "r²SCAN+rVV10 relaxation of the solid metal in our DFT code (1 atoms): 11 s on 8 vCPUs (AMD EPYC)."]}